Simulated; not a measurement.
{"fragment": "HCOO", "formula": "CHO2", "covered_by": "(Cp)*, 3 in the cell, or 1.9 a nm²", "abbreviations": {"Cp": "cyclopentadienyl, C5H5"}, "face": "Ir(111)", "about": "Part of a network of reactions for the thermal atomic layer deposition of Ir on itself. The slab was cut from the crystal at rev-vdW-DF2's lattice (a = 3.859 Å), and is 11.1 Å thick, with its lowest 67% of atoms held. In rev-vdW-DF2's tests of this slab with Cl, CO and an adatom, a finer k-mesh than the energies' moved an energy of adsorption by up to 0.02 eV (1.0%), a wider cell (where the site was the same) by 0.05 eV (2.3%), and more held layers by 0.06 eV (2.9%), where the percentages are of those energies' mean size.", "method": "Plane-wave PAW DFT in our DFT code. rev-vdW-DF2 made the structures and vibrations, from starts that learned potentials proposed, and r²SCAN+rVV10, optB88-vdW and RPBE are single points on those structures. optB88-vdW is close kin to rev-vdW-DF2, so their agreement shows little. RPBE has no dispersion, so it binds large fragments too weakly, to the slab and to each other. A star marks what is adsorbed. Energies are electronic, with no zero-point energy unless they say so. PET-MAD ran with D3 dispersion. The slab is Ir150, with its lowest 100 atoms held, in a cell of 1.61 nm² by 27.5 Å, with a dipole correction. Its k-mesh is 2×2 shifted for structures and 3×3 shifted for energies, which are extrapolated from a Gaussian smearing of 0.2 eV. Each energy had a search for lower electronic states. rev-vdW-DF2's also tested for a magnet, and the other methods have spin only where it found one. In a bond or a structure the slab's atoms are marked (s) and the layer's (l), and z is from the slab's highest atom under the layer alone. Atoms count as bonded within 1.22 times the sum of their covalent radii plus 0.1 Å, and hollows of different stacking aren't told apart. Wavenumbers are with the slab held still, so by the reduced mass the stretch of a bond to one of its atoms is too low, by up to about half where that atom is much the lighter. The layer is held still too, so the stretch of a heavy atom's bond to one of its light atoms can be several times too low. The layer's copies are spectators, and whatever the equation names is added to them. Every structure has that same count, which stay whole on the slab but are arranged anew, and its energy is taken against the layer alone, as its own search arranged it, which needn't be the lowest way. What is added can squeeze the spectators into the rest of a small cell, which can cost more than on a wide face at this coverage. Only a metal atom that is added, bare or in a complex, may bond to spectators, and not if one of its ligands is their like. Any other bond to one counts as another species, and so as another step. Whether such a layer would form, or last at a process's temperature, isn't tested here.", "the_layer_alone_in_rev-vdW-DF2": {"copies_by_their_bonds": {"C to 1 Ir (×5)": 3}}, "known_errors": ["Against 9 binding energies of H, O and small molecules on Ru, Rh and Ir, derived from measurements, the mean absolute error was 0.33 eV (29% of the mean size) in rev-vdW-DF2, 0.49 (43%) in r²SCAN+rVV10, 0.33 (29%) in optB88-vdW and 0.29 (25%) in RPBE. In rev-vdW-DF2, all of them were too strong. RPBE's error is mostly that of NH₃ and two alkanes, which it binds too weakly or not at all. In rev-vdW-DF2, 7 differences between them of over 0.2 eV (0.61 on average) were 25% off, and 100% had the right sign. So rev-vdW-DF2 missed our pass mark (0.2 eV and 25%, with differences under 50% off and 85% right in sign). Trends between faces are barely tested. No measured case had a halogen, a precursor or a large ligand, or was on Mo or a compound.", "That check is of clean faces. Among spectators only two values were checked, water's binding among O on Ru and CO's barrier to burning among O on Rh (with 0.44 of a layer, against the measured 0.5), and the mean absolute error was 0.18 eV (20% of the mean size) in rev-vdW-DF2, 0.33 (37%) in r²SCAN+rVV10, 0.18 (21%) in optB88-vdW and 0.27 (30%) in RPBE. These are too few for a pass.", "A lower arrangement may exist. A fragment that is no step's reactant has seldom had such a start.", "Of 161 random states and tops on covered faces, a search twice as long from another seed found one lower by over 0.1 eV for 29 (18%), by 1.12 eV at most, and only a higher one for 25. It found one for 1 of the 2 that had none.", "In 14 random cases with no spin in the narrower cells, VASP's r²SCAN+rVV10 gave the saddles' heights over their two ends within 0.008 eV of this program's on average (1.0% of their mean size), and 0.04 eV at worst."], "search": "The learned potential PET-MAD relaxed 69 starts, and then 32 changes to the lowest. Some were set aside, as it bonded to a spectator (6 starts). Another learned potential relaxed the lowest again. DFT relaxed 4 of the proposed structures.", "reaction": "2 H2O(g) + CH4(g) → HCOO* + 3.5 H2(g)", "its_energy_eV": {"covered": {"rev-vdW-DF2": 1.15, "r²SCAN+rVV10": 1.15, "optB88-vdW": 1.01, "RPBE": 2.29, "range": "1.28 eV, 91% of their mean size (0.14 eV without RPBE)", "signs": "agree"}, "clean": {"rev-vdW-DF2": 1.11, "r²SCAN+rVV10": 1.13, "optB88-vdW": 0.99, "RPBE": 2.03}}, "rise_from_the_clean_face_eV": {"rev-vdW-DF2": 0.04, "r²SCAN+rVV10": 0.02, "optB88-vdW": 0.02, "RPBE": 0.26, "range": "0.24 eV, of values near zero (0.02 eV without RPBE)", "signs": "too near zero to tell"}, "in_rev-vdW-DF2": {"bonded": "O to 1 Ir (×2)", "bonded_on_the_clean_face": "O to 1 Ir (×2)", "bonds_to_the_slab_Å": {"O1–Ir(s)": [2.14], "O4–Ir(s)": [2.15]}, "own_bonds_Å": {"O1–C2": 1.27, "C2–H3": 1.11, "C2–O4": 1.27}, "bader_charge_e": -0.56, "bader_charges_e": {"O1": -1.09, "C2": 1.57, "H3": 0.06, "O4": -1.1}, "work_function_eV": {"the_layer_alone": 4.04, "with_it": 3.97}, "wavenumbers_cm-1": "110 139 159 291 340 347 755 946 1290 1326 1506 2929", "to_the_nearest_spectators_Å": ["O1–H(l) 2.51", "O4–H(l) 2.52", "O4–H(l) 3.66"], "structure_Å": "O1 0.00 0.00 1.99; C2 -0.56 0.99 2.54; H3 -0.55 0.99 3.65; O4 -1.13 1.99 1.99; Ir(s) 0.12 -0.17 -0.14; Ir(s) -1.24 2.16 -0.15; H(l) 0.30 -2.47 2.32; H(l) -3.19 3.38 2.37; H(l) -0.70 5.60 2.40"}, "notes": ["Some of the clean face's values are from a cell of another width."], "run_times": ["a search for a fragment's layers with the learned potential PET-MAD (230 atoms): 4,885 s on 16 vCPUs (AMD EPYC).", "anneals by molecular dynamics, and relaxations with a learned potential, and not DFT (180 atoms): 146 s on one shared H100.", "relaxations with a learned potential, and not DFT, 2 runs (180 to 184 atoms): 1 s each on one shared H100.", "rev-vdW-DF2 relaxation of a slab in our DFT code, 8 runs (180 to 184 atoms): 248 to 511 s each on 16 vCPUs (AMD EPYC, Intel Xeon).", "a run of our DFT code that needed more memory, 3 runs (180 to 184 atoms): 265 to 474 s each on 16 vCPUs (AMD EPYC, Intel Xeon).", "rev-vdW-DF2 single point on a slab in our DFT code, with a search for lower electronic states, 3 runs (180 to 184 atoms): 884 to 1,549 s each on 32 vCPUs (AMD EPYC, Intel Xeon).", "a search for a fragment's poses with the learned potential PET-MAD (154 atoms): 1,122 s on 16 vCPUs (Intel Xeon).", "a search for a fragment's poses among spectators with the learned potential PET-MAD (184 atoms): 662 s on 16 vCPUs (AMD EPYC).", "r²SCAN+rVV10 single point on a slab in our DFT code, with a search for lower electronic states, 2 runs (180 to 184 atoms): 754 to 1,218 s each on 16 vCPUs (AMD EPYC, Intel Xeon).", "optB88-vdW single point on a slab in our DFT code, with a search for lower electronic states, 2 runs (180 to 184 atoms): 204 to 444 s each on 16 vCPUs (AMD EPYC, Intel Xeon).", "RPBE single point on a slab in our DFT code, with a search for lower electronic states, 2 runs (180 to 184 atoms): 559 to 622 s each on 16 vCPUs (Intel Xeon).", "rev-vdW-DF2 single point on a slab in our DFT code, with a search for lower electronic states (180 atoms): 213 s on 16 vCPUs (Intel Xeon).", "rev-vdW-DF2 force constants of an adsorbate by finite differences in our DFT code (184 atoms): 4,620 s on 16 vCPUs (Intel Xeon)."]}